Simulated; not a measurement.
{"formula": "Zr5Ge3B", "space_group": "P6_3/mcm", "property": "relaxed structure and formation energy", "method": {"name": "r²SCAN", "program": "dft", "known_error": "On alloys and other crystals with few anions or none in our tests, it missed measured formation enthalpies by 0.05 eV per atom and volumes by 1.5% on average. Its competing phases and elements may have used any of our builds. Put on one zero, their energies agreed within 0.13 meV per atom in nine of ten, but about one magnetic run in fifty ended in another state."}, "notes": ["A learned potential took the relaxation's first steps, and DFT finished it. No distortion of lower symmetry was looked for, except any that an order of spins or orbitals brings, so the crystal may be unstable against one.", "The hull is built from a list of measured and predicted phases of these elements, in the same method. Most of those were relaxed by a learned potential and then loosely by DFT, which in a few left the potential's cell as it was.", "In our tests the cohesive energies of 22 transition metals missed by 0.4 eV per atom on average, and a compound carries its elements' errors in proportion.", "The states at the Fermi level are averaged over about 0.1 eV.", "A label such as Zr1 counts that element's sites, in the structure's order.", "Our list of phases has no other structure of this formula, so none was compared."], "structure": {"cell": {"a": 8.132, "c": 5.669}, "sites": [["Zr", "4d", "1/3", "2/3", 0], ["Zr", "6g", 0.2406, 0, 0.25], ["Ge", "6g", 0.6038, 0, 0.25], ["B", "2b", 0, 0, 0]], "relaxed_in": "r²SCAN", "before_relaxation": {"source": "a guess, made by putting other elements into another crystal's structure, and relaxing or resizing it with learned potentials", "space_group": "P6_3/mcm", "cell": {"a": 8.145, "c": 5.643}, "sites": [["Zr", "4d", "1/3", "2/3", 0], ["Zr", "6g", 0.2416, 0, 0.25], ["Ge", "6g", 0.6036, 0, 0.25], ["B", "2b", 0, 0, 0]]}}, "values": {"formation_energy_eV_per_atom": -0.903, "energy_above_hull_meV_per_atom": 20, "cohesive_energy_eV_per_atom": 6.05, "band_gap_eV": 0.0, "states_at_fermi_level_per_eV_per_atom": 0.54, "unenhanced_sommerfeld_coefficient_mJ_per_K2_per_mol_of_atoms": 1.28, "density_g_per_cm3": 7.01, "volume_Å3_per_atom": 18.03, "magnetic_order": "none", "dimensions_of_bonding": 3, "is_polar": false, "nearest_neighbours_Å": {"Zr–B": 2.42, "Zr–Ge": 2.81, "Zr–Zr": 2.83}, "neighbours": {"Zr1": "8 Zr (2 at 2.83 and 6 at 3.46 Å) and 6 Ge at 2.87 Å", "Zr2": "2 B at 2.42 Å (72° apart), 5 Ge (2 at 2.81, 1 at 2.95 and 2 at 3.10 Å) and 10 Zr (2 at 3.39, 4 at 3.44 and 4 at 3.46 Å)", "Ge": "9 Zr at 2.81 to 3.10 Å", "B": "6 Zr at 2.42 Å [BZr₆ octahedron]"}, "shortest_distances_of_other_pairs_Å": {"Ge–Ge": 3.3}, "lowest_mixture_of_other_formulas": [{"formula": "Zr3Ge2", "space_group": "P4/mbm", "share_of_atoms": 0.833, "formation_energy_eV_per_atom": -0.894, "structure_is_by_analogy": true}, {"formula": "ZrB2", "space_group": "P6/mmm", "share_of_atoms": 0.167, "formation_energy_eV_per_atom": -1.063, "structure_is_from": "the Materials Project"}], "energy_above_that_mixture_meV_per_atom": 20}, "notes_on_the_results": {"notes": ["The formation energy is relative to ω-Zr (lower in r²SCAN than its usual form), diamond Ge and α-rhombohedral B.", "The relaxed crystal is itself among the listed phases, one built by analogy with a form of Zr₅Sn₃B.", "No lower state came from starting with parallel or opposed spins."]}, "run_times": {"relaxation_and_ground_state": ["The learned potential PET-MAD, first guess at the structure, which DFT may not use (18 atoms): 14 s on 4 vCPUs (AMD EPYC).", "r²SCAN single point, 9 runs (18 atoms): from 11 s (150 k-points, light settings) to 50 s (150 k-points, spin-polarised, light settings) on 4 vCPUs (AMD EPYC), summing to 4.8 min.", "r²SCAN single point, 3 runs (spin-polarised, light settings): from 10 s (18 atoms, 150 k-points) to 48 s (36 atoms, 108 k-points) on 16 vCPUs (AMD EPYC), summing to 85 s.", "r²SCAN relaxation (18 atoms, 175 k-points, 5 steps): 11 s on 16 vCPUs (AMD EPYC).", "r²SCAN single point with band energies (18 atoms, 175 k-points, bands at 78 k-points): 15 s on 16 vCPUs (AMD EPYC).", "Together these used 50 vCPU-minutes."]}}